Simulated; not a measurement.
{"formula": "Sr3Au2P4", "space_group": "C2/m", "property": "band gap", "method": {"name": "HSE06, without phonons or spin–orbit coupling, but for the values that name the coupling", "program": "dft", "known_error": "In our tests HSE06 closed several narrow gaps, of up to 0.3 eV, and an optical one of 0.75 eV. A zero can also be false where the real crystal has a lower symmetry."}, "values": {"band_gap_eV": 0.0, "band_gap_with_spin_orbit_eV": 0.0}, "structure": {"cell": {"a": 11.207, "b": 4.429, "c": 8.255, "beta": 96.87}, "sites": [["Sr", "2a", 0, 0, 0], ["Sr", "4i", 0.3342, 0, 0.3277], ["Au", "4i", 0.388, 0, 0.7237], ["P", "4i", 0.0597, 0, 0.3944], ["P", "4i", 0.2749, 0, 0.9596]], "relaxed_in": "r²SCAN", "starting_structure": "a calculated one from the Alexandria database"}, "ground_state": {"method": "r²SCAN", "program": "dft", "energy_above_hull_meV_per_atom": 111, "band_gap_eV": 0.0, "band_gap_with_spin_orbit_eV": 0.0, "magnetic_order": "none"}, "notes_on_the_results": {"notes": ["When HSE06 is made self-consistent with spin–orbit coupling, there is still no gap."]}, "run_times": {"this_property": ["HSE06 single point with band energies (9 atoms, 72 k-points, bands at 8 k-points): 28 s on 16 vCPUs (AMD EPYC).", "r²SCAN+SOC single point with band energies (9 atoms, 162 k-points, with a search for the band edges over many further k-points): 20 s on 16 vCPUs (AMD EPYC).", "HSE06+SOC single point with band energies (9 atoms, 72 k-points, bands at 4 k-points): 2.8 min on 16 vCPUs (AMD EPYC).", "Together these used 57 vCPU-minutes."]}}